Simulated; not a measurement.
{"formula": "SrZrSi2O7", "space_group": "P2_1/c", "property": "effective masses", "method": {"name": "r²SCAN without spin–orbit coupling or phonons, as the bare bands' conductivity masses, averaged over each edge's carriers at 300 K", "program": "The DFT code and BoltzTraP2 26.3.1"}, "notes": ["A carrier's mass is the harmonic mean over directions.", "The distance to the next band is the least at one k-point, among the states within 0.1 eV of the edge.", "A density-of-states mass gives the effective density of states at 300 K, and can lie under the conductivity mass where a band isn't parabolic.", "Values are capped at 50 mₑ. A heavier mass is only rough, and the interpolation's noise can make it far too light.", "Coordinates of k are in the reciprocal axes of the conventional cell.", "The remaining notes are on the crystal's structure and ground state.", "The gap in r²SCAN is typically 20 to 30% too narrow, by our tests."], "caution": "Some of these results are doubtful; see the notes after them.", "structure": {"cell": {"a": 7.782, "b": 8.085, "c": 10.087, "beta": 111.87}, "sites": [["Sr", "4e", 0.2168, 0.0181, 0.2052], ["Zr", "4e", 0.2437, 0.0112, 0.7543], ["Si", "4e", 0.1754, 0.7139, 0.9599], ["Si", "4e", 0.4353, 0.2477, 0.5421], ["O", "4e", 0.0251, 0.5921, 0.8498], ["O", "4e", 0.1317, 0.5944, 0.406], ["O", "4e", 0.196, 0.7053, 0.1251], ["O", "4e", 0.3103, 0.2301, 0.8752], ["O", "4e", 0.3285, 0.1345, 0.6176], ["O", "4e", 0.3678, 0.6553, 0.9384], ["O", "4e", 0.4884, 0.079, 0.1296]], "relaxed_in": "r²SCAN", "starting_structure": "a measured one from the Crystallography Open Database"}, "values": {"electron_mass_mₑ": 8.1, "electron_masses_by_direction_mₑ": {"along b": 5.6, "at 3° from c": 6.1, "at 3° from the normal to the bc plane": 35}, "electron_density_of_states_mass_mₑ": 7.1, "effective_density_of_conduction_states_at_300_K_per_cm3": 4.7e+20, "conduction_bottom_at": "zone-boundary point k = (0.5, 0, 0)", "distance_to_the_next_conduction_band_eV": 0.0, "hole_mass_mₑ": 6.0, "hole_masses_by_direction_mₑ": {"along c": 3.1, "along b": 5.9, "normal to the bc plane": "over 50"}, "hole_density_of_states_mass_mₑ": 6.7, "effective_density_of_valence_states_at_300_K_per_cm3": 4.3e+20, "valence_top_at": "Γ", "distance_to_the_next_valence_band_eV": 0.0}, "ground_state": {"method": "r²SCAN", "program": "dft", "energy_above_hull_meV_per_atom": 9, "magnetic_order": "none"}, "notes_on_the_results": {"notes": ["Holes, whose edge lies at Γ: 3.15 mₑ along c, 5.94 along b and 82 normal to the bc plane, with a harmonic mean of 6.02. Their density-of-states mass, with all bands and valleys, is 6.66 mₑ. At the edge's own wavevector, the next band lies 0.20 eV lower. Among the states within 0.1 eV of the edge, that vertical distance falls to zero."], "on_the_method": {"known_error": "We have no test on bands as narrow as its electrons' and holes', whose masses depend strongly on the functional, and whose real carriers often hop as small polarons."}}, "run_times": {"this_property": ["r²SCAN single point with band energies, 6 runs (44 atoms, 3×3×3 k-mesh): from 10 s (bands at 2 k-points) to 87 s (bands at 320 k-points) on 16 vCPUs (AMD EPYC), summing to 5.2 min.", "BoltzTraP2, band interpolation and Boltzmann transport (44 atoms, 22 bands, 373 irreducible k-points): 7 s on 4 vCPUs (Intel Xeon).", "Together these used 84 vCPU-minutes."]}}